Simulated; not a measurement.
{"material": "amorphous B₆₂Ti₁₇Si₁₅Al₆ oxide", "family": "silicate glasses and oxynitrides", "design": {"base": "B", "second": "Al", "second_percent": 6, "third": "Si", "third_percent": 15, "fourth": "Ti", "fourth_percent": 17, "nitrogen": 0}, "nominal_atomic_percent": {"Al": 2.26, "B": 23.31, "O": 62.41, "Si": 5.64, "Ti": 6.39}, "method": "One cell of this glass, which learned potentials quenched from the melt and DFT then relaxed. One cell's values scatter about the glass's. Springs kept the hot anions from pairing. So fast a quench leaves more disorder than a real glass has, and the composition may really crystallise or unmix. VASP then calculated the cells in r²SCAN+rVV10 at one k-point, without spin. A cell counts as relaxed if no force is over 0.15 eV/Å. A learned potential proposes how the ions follow a strain or a field, and directions in which it slides are pinned. That can leave one cell's modulus a fifth too high. The moduli are Voigt's averages, an upper bound. Neighbours are counted within 1.32 times the cation's usual distance to its three nearest anions, and their means are over the cations. The mean bond length averages each kind of bond's median. The formation energy is from the elements' crystals and molecules, whose runs had their own cutoff and k-meshes, with no correction. The electrons' responses are plain r²SCAN's. The spectrum is of independent electrons on a finer mesh, with the empty bands raised by HSE06's shift. Tauc's line is fitted where α is 30,000 to 200,000 per cm, and no gap is given where it ends well below the cells' lowest transitions. The index is at 633 nm, from ε∞ in a finite field, with that spectrum's dispersion.", "check_against_measurements": {"summary": "Against measurements on dense films and bulk glasses of oxides and oxynitrides, this method's mean error, and its root-mean-square error in a change, were: density 1% low and 5% (45 cases); Young's modulus 18% low and 21% (29 cases); index 1% high and 3% (34 cases); dielectric constant κ 3% low and 37% (76 cases); Tauc gap 13% low and 23% (31 cases, and 1 with no value). Over amorphous materials of all sorts, they were 1% high and 2% for 50 bond lengths, and 1% high and 13% for 53 coordination numbers. No formation energy or thermal conductivity was compared.", "properties": {"density": {"bar": "met", "least_change_taken_as_resolved": "12%"}, "Young's modulus": {"bar": "missed, with an error in a change of 21% (23% among films), against a bar of 11% and 64% for predicting no change", "least_change_taken_as_resolved": "26%"}, "refractive index": {"bar": "missed, with an error in a change of 4.1% among films, against a bar of 3.5% and 19% for predicting no change", "least_change_taken_as_resolved": "7%"}, "dielectric constant κ": {"bar": "missed, with an error in a change of 37% (45% among films), against a bar of 15% and 90% for predicting no change", "least_change_taken_as_resolved": "57%"}, "Tauc gap": {"bar": "missed, with an error in a change of 23%, against a bar of 9% and 39% for predicting no change", "least_change_taken_as_resolved": "26%"}, "mean bond length": {"bar": "missed, with an error in a change of 2.7% among films, against a bar of 2% and 22% for predicting no change", "least_change_taken_as_resolved": "4%"}, "mean coordination number": {"bar": "missed, with an error in a change of 13% (15% among films), against a bar of 10% and 69% for predicting no change", "least_change_taken_as_resolved": "17%"}}}, "atoms_in_the_cell": {"Al": 2, "B": 24, "O": 65, "Si": 6, "Ti": 7}, "density_g_per_cm3": 2.392, "youngs_modulus_gpa": 42.439, "mean_coordination": 3.59, "mean_bond_length_angstrom": 1.552, "formation_energy_ev_per_atom": -2.757, "static_dielectric_constant": 5.51, "refractive_index": 1.649, "tauc_gap_ev": 4.628, "bulk_modulus_gpa": 27.076, "shear_modulus_gpa": 17.13, "electronic_dielectric_constant": 2.653, "hse06_gap_between_levels_at_gamma_ev": 4.612, "failures": [], "structure_from_the_learned_potential": {"cubic_cell_side_angstrom": 10.926, "positions_angstrom": {"Al": [[3.483, 5.324, 0.135], [3.47, 6.957, 5.744]], "B": [[8.589, 10.174, 3.732], [7.31, 3.219, 0.161], [8.438, 5.054, 1.401], [2.318, 5.492, 3.486], [4.727, 2.244, 5.823], [2.164, 1.124, 9.829], [2.586, 8.052, 0.186], [0.098, 8.105, 7.558], [3.393, 2.003, 7.958], [3.112, 9.512, 4.895], [6.676, 6.464, 8.986], [5.449, 10.334, 1.031], [5.02, 1.552, 2.265], [5.295, 5.774, 2.198], [1.898, 0.449, 3.627], [6.075, 10.111, 7.674], [6.624, 1.865, 4.188], [1.075, 7.37, 2.031], [7.736, 3.884, 6.699], [8.637, 1.163, 10.584], [5.687, 4.271, 9.741], [1.486, 3.389, 0.245], [1.675, 3.493, 8.703], [1.602, 1.275, 1.302]], "O": [[5.174, 9.694, 10.759], [5.849, 5.36, 3.399], [1.889, 4.645, 0.338], [4.846, 9.675, 8.072], [5.254, 7.152, 5.735], [1.108, 8.731, 8.217], [3.338, 7.064, 10.585], [6.252, 3.101, 10.249], [2.065, 8.063, 1.434], [4.474, 9.786, 4.629], [7.847, 6.981, 8.501], [6.686, 7.788, 3.762], [0.744, 4.596, 6.02], [6.819, 4.618, 6.012], [6.635, 0.343, 8.053], [8.725, 1.257, 9.217], [4.38, 1.787, 7.051], [2.778, 8.538, 5.734], [9.869, 8.778, 7.276], [9.765, 4.627, 1.34], [9.086, 4.155, 6.586], [2.291, 0.789, 0.254], [1.384, 0.444, 2.366], [7.331, 2.839, 7.498], [3.356, 1.285, 9.099], [2.197, 4.142, 3.445], [2.131, 10.178, 4.216], [1.138, 2.572, 1.284], [8.21, 8.291, 0.389], [8.84, 0.902, 6.593], [1.078, 4.694, 8.594], [2.188, 1.605, 4.298], [8.199, 2.233, 0.399], [6.215, 1.748, 2.9], [8.104, 6.99, 5.652], [1.5, 2.739, 9.879], [8.781, 9.315, 2.687], [6.17, 9.638, 1.926], [4.033, 3.201, 5.123], [8.339, 6.213, 2.182], [10.68, 7.643, 1.935], [7.399, 10.205, 4.421], [9.935, 4.968, 4.177], [7.933, 2.182, 4.412], [6.793, 9.237, 6.818], [1.256, 6.164, 2.741], [1.199, 0.3, 9.164], [9.037, 0.059, 0.34], [6.609, 5.126, 9.163], [4.941, 0.648, 1.246], [0.001, 9.188, 10.576], [3.118, 6.232, 4.206], [2.56, 9.154, 10.243], [0.162, 6.783, 7.241], [5.84, 6.84, 1.481], [3.919, 2.306, 2.552], [7.393, 4.418, 0.866], [10.389, 2.473, 5.082], [4.381, 4.52, 9.826], [4.206, 5.178, 1.701], [5.653, 7.326, 9.251], [9.576, 0.126, 4.127], [2.435, 2.974, 7.712], [5.818, 1.637, 5.271], [2.744, 6.072, 7.031]], "Si": [[3.095, 2.867, 3.847], [7.897, 1.355, 7.834], [1.252, 5.571, 7.219], [9.187, 1.39, 5.081], [1.107, 9.673, 9.53], [10.263, 4.044, 5.479]], "Ti": [[9.547, 9.315, 0.878], [6.081, 9.035, 4.93], [6.526, 6.091, 4.923], [4.492, 8.651, 9.531], [7.102, 8.046, 1.911], [8.255, 7.98, 7.074], [10.155, 5.822, 2.635]]}}, "structure_relaxed_by_dft": {"cubic_cell_side_angstrom": 10.883, "positions_angstrom": {"Al": [[3.426, 5.302, 0.132], [3.499, 6.926, 5.754]], "B": [[8.561, 10.119, 3.707], [7.27, 3.206, 0.181], [8.411, 5.056, 1.394], [2.347, 5.477, 3.505], [4.717, 2.186, 5.805], [2.133, 1.139, 9.831], [2.579, 8.049, 0.196], [0.122, 8.084, 7.509], [3.386, 1.959, 7.95], [3.065, 9.464, 4.877], [6.61, 6.409, 8.903], [5.426, 10.295, 0.987], [4.98, 1.551, 2.225], [5.289, 5.746, 2.168], [1.818, 0.423, 3.624], [6.054, 10.086, 7.628], [6.603, 1.837, 4.156], [1.113, 7.386, 2.06], [7.728, 3.881, 6.681], [8.641, 1.166, 10.571], [5.623, 4.223, 9.702], [1.421, 3.384, 0.282], [1.682, 3.475, 8.688], [1.495, 1.264, 1.327]], "O": [[5.17, 9.63, 10.676], [5.855, 5.326, 3.363], [1.832, 4.638, 0.382], [4.811, 9.646, 7.997], [5.271, 7.146, 5.747], [1.137, 8.72, 8.153], [3.282, 7.035, 10.531], [6.199, 3.07, 10.241], [2.102, 8.083, 1.462], [4.419, 9.764, 4.589], [7.78, 6.935, 8.41], [6.589, 7.77, 3.717], [0.786, 4.565, 6.005], [6.823, 4.629, 5.986], [6.631, 0.338, 8.046], [8.719, 1.249, 9.201], [4.361, 1.718, 7.031], [2.769, 8.489, 5.735], [9.838, 8.749, 7.235], [9.741, 4.63, 1.33], [9.083, 4.144, 6.568], [2.231, 0.791, 0.304], [1.245, 0.427, 2.384], [7.316, 2.838, 7.478], [3.342, 1.264, 9.108], [2.184, 4.13, 3.453], [2.062, 10.106, 4.207], [1.022, 2.562, 1.3], [8.205, 8.281, 0.363], [8.825, 0.906, 6.572], [1.088, 4.681, 8.582], [2.164, 1.577, 4.275], [8.168, 2.225, 0.425], [6.172, 1.743, 2.87], [8.084, 7.017, 5.559], [1.495, 2.727, 9.869], [8.75, 9.236, 2.684], [6.154, 9.611, 1.888], [4.033, 3.154, 5.104], [8.332, 6.214, 2.183], [10.669, 7.632, 1.926], [7.353, 10.188, 4.364], [9.921, 4.97, 4.168], [7.914, 2.165, 4.374], [6.768, 9.222, 6.76], [1.29, 6.195, 2.792], [1.162, 0.324, 9.149], [9.079, 0.074, 0.374], [6.544, 5.073, 9.105], [4.901, 0.645, 1.202], [0.015, 9.1, 10.504], [3.18, 6.186, 4.225], [2.56, 9.147, 10.201], [0.192, 6.759, 7.196], [5.855, 6.792, 1.432], [3.873, 2.294, 2.521], [7.362, 4.423, 0.858], [10.372, 2.465, 5.04], [4.312, 4.47, 9.792], [4.165, 5.186, 1.695], [5.581, 7.271, 9.153], [9.555, 0.099, 4.12], [2.439, 2.945, 7.698], [5.813, 1.588, 5.251], [2.784, 6.041, 7.047]], "Si": [[3.073, 2.842, 3.837], [7.887, 1.356, 7.821], [1.282, 5.547, 7.2], [9.169, 1.381, 5.053], [1.111, 9.645, 9.476], [10.258, 4.028, 5.46]], "Ti": [[9.552, 9.273, 0.877], [6.035, 9.029, 4.89], [6.505, 6.076, 4.891], [4.453, 8.619, 9.443], [7.086, 8.022, 1.882], [8.225, 7.96, 7.016], [10.154, 5.811, 2.624]]}}, "run_times": ["melt and quench on the learned potential PET-MAD-S 1.6 (with VASP's single points, to correct its pressure), 6 runs (101 to 104 atoms): 3,591 to 6,326 s each on 4 vCPUs (AMD EPYC, Intel Xeon).", "r²SCAN+rVV10 relaxation in VASP, 6 runs (101 to 104 atoms): 504 to 2,031 s each on 16 vCPUs (AMD EPYC, Intel Xeon).", "r²SCAN response to a field in VASP, 4 runs (101 to 104 atoms): 1,007 to 2,326 s each on 16 vCPUs (AMD EPYC, Intel Xeon).", "r²SCAN response to a field in VASP (again, by damped steps, as the Born charges had missed their sum rule), 2 runs (101 atoms): 1,966 to 2,981 s each on 16 vCPUs (AMD EPYC).", "r²SCAN+rVV10 force constants in VASP, 3 runs (101 to 104 atoms): 854 to 1,321 s each on 16 vCPUs (AMD EPYC).", "r²SCAN+rVV10 elastic constants in VASP, 5 runs (101 to 104 atoms): 818 to 1,659 s each on 16 vCPUs (AMD EPYC, Intel Xeon).", "HSE06 levels in VASP, 4 runs (101 to 104 atoms): 92 to 183 s each on 16 vCPUs (AMD EPYC, Intel Xeon).", "r²SCAN optical spectrum in VASP, 4 runs (101 to 104 atoms): 541 to 846 s each on 16 vCPUs (AMD EPYC, Intel Xeon).", "r²SCAN+rVV10 elastic constants in VASP, with no result: 1,307 s on 16 vCPUs (AMD EPYC).", "r²SCAN response to a field in VASP (again, by damped steps, as the Born charges had missed their sum rule), with no result: 2,835 s on 16 vCPUs (AMD EPYC)."]}